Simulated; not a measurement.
{"material": "amorphous Si₅₉La₂₇Al₁₄ oxynitride with 18% N", "family": "silicate glasses and oxynitrides", "design": {"base": "Si", "second": "Al", "second_percent": 14, "third": "La", "third_percent": 27, "fourth": null, "fourth_percent": 0, "nitrogen": 18}, "nominal_atomic_percent": {"Al": 5.29, "La": 10.2, "N": 11.2, "O": 51.02, "Si": 22.29}, "method": "One cell of this glass, which learned potentials quenched from the melt and DFT then relaxed. One cell's values scatter about the glass's. Springs kept the hot anions from pairing. So fast a quench leaves more disorder than a real glass has, and the composition may really crystallise or unmix. VASP then calculated the cells in r²SCAN+rVV10 at one k-point, without spin. A cell counts as relaxed if no force is over 0.15 eV/Å. A learned potential proposes how the ions follow a strain or a field, and directions in which it slides are pinned. That can leave one cell's modulus a fifth too high. The moduli are Voigt's averages, an upper bound. Neighbours are counted within 1.32 times the cation's usual distance to its three nearest anions, and their means are over the cations. The mean bond length averages each kind of bond's median. The formation energy is from the elements' crystals and molecules, whose runs had their own cutoff and k-meshes, with no correction. The electrons' responses are plain r²SCAN's. The spectrum is of independent electrons on a finer mesh, with the empty bands raised by HSE06's shift. Tauc's line is fitted where α is 30,000 to 200,000 per cm, and no gap is given where it ends well below the cells' lowest transitions. The index is at 633 nm, from ε∞ in a finite field, with that spectrum's dispersion.", "check_against_measurements": {"summary": "Against measurements on dense films and bulk glasses of oxides and oxynitrides, this method's mean error, and its root-mean-square error in a change, were: density 1% low and 5% (45 cases); Young's modulus 18% low and 21% (29 cases); index 1% high and 3% (34 cases); dielectric constant κ 3% low and 37% (76 cases); Tauc gap 13% low and 23% (31 cases, and 1 with no value). Over amorphous materials of all sorts, they were 1% high and 2% for 50 bond lengths, and 1% high and 13% for 53 coordination numbers. No formation energy or thermal conductivity was compared.", "properties": {"density": {"bar": "met", "least_change_taken_as_resolved": "12%"}, "Young's modulus": {"bar": "missed, with an error in a change of 21% (23% among films), against a bar of 11% and 64% for predicting no change", "least_change_taken_as_resolved": "26%"}, "refractive index": {"bar": "missed, with an error in a change of 4.1% among films, against a bar of 3.5% and 19% for predicting no change", "least_change_taken_as_resolved": "7%"}, "dielectric constant κ": {"bar": "missed, with an error in a change of 37% (45% among films), against a bar of 15% and 90% for predicting no change", "least_change_taken_as_resolved": "45%"}, "Tauc gap": {"bar": "missed, with an error in a change of 23%, against a bar of 9% and 39% for predicting no change", "least_change_taken_as_resolved": "26%"}, "mean bond length": {"bar": "missed, with an error in a change of 2.7% among films, against a bar of 2% and 22% for predicting no change", "least_change_taken_as_resolved": "4%"}, "mean coordination number": {"bar": "missed, with an error in a change of 13% (15% among films), against a bar of 10% and 69% for predicting no change", "least_change_taken_as_resolved": "17%"}}}, "atoms_in_the_cell": {"Al": 5, "La": 10, "N": 11, "O": 50, "Si": 22}, "density_g_per_cm3": 3.892, "youngs_modulus_gpa": 95.802, "mean_coordination": 4.811, "mean_bond_length_angstrom": 2.026, "formation_energy_ev_per_atom": -2.886, "static_dielectric_constant": 10.436, "refractive_index": 1.782, "tauc_gap_ev": 5.454, "bulk_modulus_gpa": 78.454, "shear_modulus_gpa": 36.947, "electronic_dielectric_constant": 3.117, "hse06_gap_between_levels_at_gamma_ev": 4.726, "failures": [], "structure_from_the_learned_potential": {"cubic_cell_side_angstrom": 10.981, "positions_angstrom": {"Al": [[0.683, 5.766, 9.618], [2.758, 2.749, 0.421], [5.51, 0.804, 9.961], [7.946, 4.187, 6.606], [10.206, 9.504, 6.215]], "La": [[1.665, 1.374, 3.299], [6.265, 8.82, 7.958], [1.6, 3.639, 6.509], [8.939, 1.327, 4.16], [10.782, 8.865, 9.562], [8.726, 1.446, 7.801], [7.968, 5.521, 10.284], [4.043, 8.118, 10.711], [5.198, 4.077, 8.136], [5.272, 3.314, 4.159]], "N": [[0.358, 5.754, 5.131], [2.717, 0.474, 7.781], [8.882, 5.73, 6.269], [7.52, 2.84, 2.533], [5.146, 1.797, 8.484], [5.718, 1.131, 0.833], [4.583, 0.865, 3.583], [0.247, 8.596, 4.945], [0.274, 1.89, 7.929], [3.025, 1.364, 1.464], [2.641, 7.704, 1.58]], "O": [[1.063, 4.122, 9.117], [5.49, 5.923, 10.802], [5.45, 7.982, 6.146], [8.82, 7.817, 10.693], [4.199, 9.887, 1.671], [1.979, 9.795, 3.205], [0.085, 8.29, 2.165], [0.902, 5.731, 2.443], [6.33, 9.761, 4.45], [4.809, 4.4, 2.139], [1.999, 6.825, 9.179], [3.205, 5.319, 7.334], [4.916, 0.083, 6.269], [9.035, 6.963, 3.842], [3.908, 3.843, 10.667], [9.533, 8.269, 7.325], [10.129, 6.187, 8.76], [8.931, 2.819, 6.059], [1.317, 3.593, 0.956], [1.943, 7.594, 6.787], [7.667, 5.558, 2.123], [6.743, 1.39, 4.96], [4.174, 8.467, 3.827], [2.105, 1.773, 9.952], [10.56, 2.21, 2.369], [9.555, 4.238, 1.136], [6.386, 7.028, 3.982], [4.157, 10.636, 9.911], [1.229, 1.269, 5.634], [8.172, 10.155, 0.79], [9.304, 4.421, 3.86], [2.411, 6.71, 4.355], [7.591, 6.854, 8.33], [4.228, 7.655, 8.388], [9.582, 10.871, 9.64], [0.385, 10.188, 7.357], [8.195, 1.717, 0.122], [6.492, 3.657, 0.173], [6.288, 4.198, 6.04], [7.396, 8.1, 1.943], [10.583, 10.707, 3.392], [7.07, 0.054, 9.436], [10.548, 2.462, 10.532], [9.059, 10.815, 6.072], [6.333, 8.614, 10.5], [2.158, 3.925, 4.137], [0.418, 6.661, 0.13], [3.801, 2.619, 6.36], [1.7, 10.014, 10.013], [7.748, 3.938, 8.378]], "Si": [[8.517, 4.185, 2.446], [6.938, 2.284, 1.038], [3.234, 8.913, 2.605], [9.651, 5.756, 4.786], [5.567, 8.301, 4.602], [8.295, 0.196, 10.548], [2.671, 0.172, 9.464], [0.378, 9.322, 3.409], [1.237, 7.297, 5.368], [5.621, 0.242, 4.757], [9.046, 6.731, 7.596], [1.067, 7.102, 1.558], [4.443, 0.595, 1.897], [5.089, 4.54, 0.582], [7.644, 6.943, 2.999], [7.656, 8.646, 0.454], [0.697, 2.54, 9.384], [2.941, 6.833, 7.838], [10.769, 3.094, 1.057], [4.18, 1.243, 7.213], [1.134, 0.629, 7.122], [1.552, 5.386, 3.864]]}}, "structure_relaxed_by_dft": {"cubic_cell_side_angstrom": 10.972, "positions_angstrom": {"Al": [[0.684, 5.75, 9.622], [2.763, 2.762, 0.421], [5.522, 0.788, 9.95], [7.945, 4.181, 6.599], [10.198, 9.488, 6.219]], "La": [[1.662, 1.359, 3.298], [6.297, 8.789, 7.944], [1.583, 3.634, 6.507], [8.946, 1.339, 4.172], [10.791, 8.841, 9.547], [8.719, 1.444, 7.794], [7.974, 5.529, 10.291], [4.021, 8.131, 10.691], [5.199, 4.083, 8.133], [5.246, 3.309, 4.144]], "N": [[0.36, 5.74, 5.118], [2.716, 0.458, 7.782], [8.879, 5.721, 6.263], [7.511, 2.832, 2.531], [5.141, 1.799, 8.489], [5.729, 1.119, 0.834], [4.598, 0.864, 3.589], [0.241, 8.584, 4.941], [0.285, 1.873, 7.922], [3.044, 1.392, 1.487], [2.627, 7.701, 1.579]], "O": [[1.051, 4.112, 9.099], [5.499, 5.921, 10.746], [5.459, 7.941, 6.147], [8.809, 7.84, 10.675], [4.186, 9.883, 1.675], [1.955, 9.794, 3.197], [0.064, 8.277, 2.161], [0.886, 5.72, 2.443], [6.332, 9.742, 4.463], [4.793, 4.434, 2.121], [1.988, 6.823, 9.184], [3.192, 5.31, 7.336], [4.913, 0.078, 6.273], [9.013, 6.967, 3.849], [3.907, 3.847, 10.636], [9.498, 8.267, 7.323], [10.133, 6.185, 8.753], [8.963, 2.829, 6.061], [1.32, 3.623, 0.917], [1.934, 7.588, 6.784], [7.656, 5.564, 2.107], [6.757, 1.379, 4.988], [4.143, 8.498, 3.86], [2.107, 1.759, 9.959], [10.572, 2.228, 2.369], [9.542, 4.24, 1.123], [6.347, 7.022, 3.947], [4.165, 10.627, 9.911], [1.213, 1.248, 5.62], [8.166, 10.18, 0.794], [9.296, 4.419, 3.847], [2.419, 6.694, 4.35], [7.584, 6.819, 8.331], [4.218, 7.653, 8.379], [9.606, 10.862, 9.637], [0.395, 10.159, 7.358], [8.181, 1.742, 0.077], [6.484, 3.661, 0.169], [6.291, 4.178, 6.02], [7.407, 8.123, 1.95], [10.539, 10.692, 3.391], [7.087, 0.051, 9.411], [10.545, 2.443, 10.527], [9.053, 10.805, 6.091], [6.317, 8.635, 10.509], [2.158, 3.905, 4.127], [0.4, 6.649, 0.131], [3.782, 2.608, 6.363], [1.713, 9.99, 10.03], [7.741, 3.937, 8.369]], "Si": [[8.502, 4.184, 2.435], [6.935, 2.286, 1.03], [3.218, 8.907, 2.609], [9.641, 5.753, 4.779], [5.549, 8.289, 4.605], [8.312, 0.211, 10.529], [2.675, 0.164, 9.466], [0.353, 9.308, 3.406], [1.237, 7.289, 5.361], [5.629, 0.237, 4.77], [9.042, 6.716, 7.59], [1.052, 7.093, 1.556], [4.453, 0.596, 1.903], [5.086, 4.552, 0.561], [7.63, 6.947, 2.992], [7.65, 8.668, 0.458], [0.704, 2.525, 9.378], [2.929, 6.83, 7.839], [10.768, 3.109, 1.048], [4.176, 1.235, 7.221], [1.139, 0.612, 7.118], [1.552, 5.373, 3.856]]}}, "run_times": ["melt and quench on the learned potential PET-MAD-S 1.6 (with VASP's single points, to correct its pressure), 6 runs (98 to 103 atoms): 5,913 to 7,333 s each on 4 vCPUs (AMD EPYC).", "r²SCAN+rVV10 relaxation in VASP, 6 runs (98 to 103 atoms): 288 to 1,149 s each on 16 vCPUs (AMD EPYC).", "r²SCAN response to a field in VASP, 4 runs (98 atoms): 1,122 to 1,870 s each on 16 vCPUs (AMD EPYC, Intel Xeon).", "r²SCAN+rVV10 force constants in VASP, 4 runs (98 atoms): 475 to 1,328 s each on 16 vCPUs (AMD EPYC).", "r²SCAN+rVV10 elastic constants in VASP, 6 runs (98 to 103 atoms): 839 to 1,720 s each on 16 vCPUs (AMD EPYC, Intel Xeon).", "HSE06 levels in VASP, 4 runs (98 atoms): 164 to 335 s each on 16 vCPUs (AMD EPYC).", "r²SCAN optical spectrum in VASP, 4 runs (98 atoms): 701 to 1,345 s each on 16 vCPUs (AMD EPYC)."]}